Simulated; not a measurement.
{"formula": "Y2AuZn", "space_group": "Pm", "property": "optical response and colour of a metal", "method": {"name": "r²SCAN", "program": "dft", "known_error": "In our tests on 21 metals, its reflectance near 633 nm missed the measured one by 4 percentage points in the median, but by 19 to 28 in copper, TiN and AuAl₂, and in an earlier test by 38 in VN."}, "notes": ["The spectrum is that of independent particles, without local fields or spin–orbit coupling. The free electrons' damping isn't calculated, but taken as 0.1 eV. The transitions between bands are smeared by 0.1 eV, and their lifetimes, which would smooth peaks and dips, are left out.", "A reflectance is a flat surface's at normal incidence, and the colour is that of its mirror reflection in daylight. They and ε are means over polarisations. The film is free-standing and has that mean ε, and the sunlight is AM1.5G. The sphere is far smaller than the wavelength, and a value for a range is a mean over photon energy.", "r²SCAN puts the filled d bands of Au too high, so any transitions from them begin too low, in a true metal by some tenths of an eV.", "The lowest plasmon is taken as the first energy at which ε₁ rises through zero with an ε₂ under 2, or under 5 if that zero is sharp. The strongest peak of energy loss can lie far higher. Over 8 eV ε₁ often grazes zero, so the plasmon can be many eV wide, and another zero could have counted. Its energy hasn't been tested against measurement."], "values": {"unscreened_plasma_energy_of_free_electrons_eV": 3.22, "least_unscreened_plasma_energy_over_polarisations_eV": 2.24, "polarisation_of_plasmon_and_onset": "in the direction in which the crystal conducts best", "lowest_plasmon_eV": 12.88, "interband_onset_eV": null, "reflectance_percent": {"450 nm": 44, "550 nm": 59, "633 nm": 59, "650 nm": 60}, "permittivity_at_633_nm": {"ε1": -7.3, "ε2": 14}, "interband_ε2": {"0.5 eV": 70, "0.75 eV": 43, "1 eV": 40, "1.25 eV": 30, "1.5 eV": 25, "2 eV": 14, "3 eV": 5.4, "5 eV": 6.3}, "plasmonic_quality_−ε1/ε2_at_633_nm": 0.52, "colour_CIELAB": {"L*": 80, "a*": -4, "b*": 12, "C*": 13}, "sunlight_absorbed_by_an_opaque_piece_percent": 40, "daylight_through_a_10_nm_film_percent": 35, "width_of_hyperbolic_range_eV": 0.0, "absorption_of_a_small_sphere_in_water_um2_per_um3": {"400 to 700 nm": 29, "700 to 1350 nm": 5.4}, "mean_interband_ε2_from_800_to_2500_nm": 39}, "structure": {"cell": {"a": 3.748, "b": 4.588, "c": 5.617, "beta": 103.29}, "sites": [["Y", "1a", 0, 0, 0], ["Y", "1b", 0.236, 0.5, 0.5623], ["Au", "1a", 0.6829, 0, 0.435], ["Zn", "1b", 0.5533, 0.5, 0.1179]], "relaxed_in": "r²SCAN", "starting_structure": "a calculated one from the Alexandria database"}, "ground_state": {"method": "r²SCAN", "program": "dft", "energy_above_hull_meV_per_atom": 20, "magnetic_order": "none"}, "notes_on_the_results": {"notes": ["The free electrons' plasma energy is 3.22 eV (4.2 nearly perpendicular to the bc plane, 2.9 along b and 2.2 at 5° from c). The plasmon is given for light polarised in the direction in which the crystal conducts best. That polarisation's ε₁ first rises through zero at 3.42 eV, but with an ε₂ of 4.6 that is too damped to count as a plasmon. With such a loss a zero counts only if its width is under a fifth of its energy, and this one's width is more than that energy. The lowest zero that is sharp, or has little loss, is the plasmon at 12.88 eV.", "Up to 8 eV, the mean ε₂ of the transitions between bands has a local peak of 6.7 at 5.2 eV. For light polarised in the direction in which the crystal conducts best, the ε₂ of the transitions between bands is already over 1 at 0.3 eV, the lowest energy that is looked at, so no onset is given. A clear window, in which it stays under 1 just above the plasmon, is looked for only where the plasmon lies under 5 eV.", "At 633 nm, by axis, ε is −13 + 20i at 17° from c, −5.8 + 11i at 30° from a and −2.7 + 11i along b. Depending on the polarisation, the reflectance runs from 49 to 69%, a contrast of 20 points.", "The absorption of a small sphere of it in water has no strong, clear peak between 0.5 and 5 eV. The sphere's plasmon needs ε₁ near −3.5 and a small ε₂.", "From 2.59 eV to 4.44 eV, ε₁ is negative for one polarisation and positive for another, and that is the widest of several such stretches. But to count as hyperbolic it has to be larger in size than ε₂ in both, and no such range is 0.05 eV wide. Within that stretch it comes nearest at 3.20 eV, where ε is −3.5 + 5.2i at 38° from c and 4.2 + 7.0i along b."]}, "run_times": {"this_property": ["r²SCAN single point with independent-particle optics (4 atoms, 600 k-points, 300-point k-mesh for the optics, 65 bands, k·p interpolation between the k-points): 94 s on 4 vCPUs (Intel Xeon)."]}}